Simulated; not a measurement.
{"formula": "CaPd6Al4", "space_group": "P-6m2", "property": "electric field gradients and quadrupole couplings", "method": {"name": "r²SCAN", "program": "our DFT code", "known_error": "In our tests on 74 crystals, 83 quadrupole couplings of various elements lay typically 10% from the measured ones, and within 25% four times in five, though small ones can be far off."}, "notes": ["The gradients are for atoms at rest. Vzz is the tensor's principal value of largest size. A coupling is the size of eQVzz/h, for the isotope's tabulated quadrupole moment Q (Stone, IAEA, INDC(NDS)-0833, 2021). A site's number counts its element's sites in the structure's order."], "caution": "Some of these results are doubtful; see the notes after them.", "values": {"sites": {"Ca": {"Vzz_1e21_V_per_m2": -1.73, "asymmetry": 0.0, "isotope": "43Ca", "quadrupole_coupling_size_MHz": 1.71, "highest_NQR_line_MHz": 0.365}, "Pd1": {"Vzz_1e21_V_per_m2": 2.7, "asymmetry": 0.83, "isotope": "105Pd", "quadrupole_coupling_size_MHz": 43.1, "highest_NQR_line_MHz": 11.7}, "Pd2": {"Vzz_1e21_V_per_m2": -4.22, "asymmetry": 0.21, "isotope": "105Pd", "quadrupole_coupling_size_MHz": 67.4, "highest_NQR_line_MHz": 20.0}, "Al1": {"Vzz_1e21_V_per_m2": 0.52, "asymmetry": 0.0, "Vzz_axis": "along c", "isotope": "27Al", "quadrupole_coupling_size_MHz": 1.84, "highest_NQR_line_MHz": 0.552}, "Al2": {"Vzz_1e21_V_per_m2": 1.56, "asymmetry": 0.89, "Vzz_axis": "at right angles to c", "isotope": "27Al", "quadrupole_coupling_size_MHz": 5.52, "highest_NQR_line_MHz": 1.49}}}, "structure": {"cell": {"a": 7.27, "c": 3.885}, "sites": [["Ca", "1a", 0, 0, 0], ["Pd", "3j", 0.5322, 0.4678, 0], ["Pd", "3k", 0.1988, 0.8012, 0.5], ["Al", "1c", "1/3", "2/3", 0], ["Al", "3k", 0.7977, 0.2023, 0.5]], "relaxed_in": "r²SCAN", "starting_structure": "a calculated one from the Alexandria database"}, "ground_state": {"method": "r²SCAN", "program": "our DFT code", "energy_above_hull_meV_per_atom": 15, "magnetic_order": "none"}, "notes_on_the_results": {"notes": ["By Löwdin's projections, Al1's p orbital along the axis of Vzz holds 0.69 electrons, and the two across it 0.75 each on average; Al2's p orbital along the axis of Vzz holds 0.71 electrons, and the two across it 0.76 each on average. These counts move charge from anions to cations, so they compare only between sites with like neighbours, and to about 0.03 electron. In our tests an imbalance of under 0.2 electron followed the gradient poorly.", "The gradient at Pd1 and Pd2 is what is left of large parts that cancel. In our repeats of gradients over 0.3 × 10²¹ V/m² that passed our other checks, our DFT code's and VASP's sizes differed by over a quarter at 3 of 36 sites of Pd and 12 of 55 of Pt.", "At Ca, Pd1 and Pd2, a coarser mesh of k-points may change the gradient by up to a quarter, or by 0.04 × 10²¹ V/m² where it is small.", "Where the asymmetry is near 1, Vzz's sign and axis say little."]}, "run_times": {"this_property": ["Our DFT code, r²SCAN single point with electric field gradients, 2 runs (11 atoms): 21 s (637 k-points) and 36 s (1,296 k-points) on 4 vCPUs (AMD EPYC).", "Our DFT code, r²SCAN single point (11 atoms, 637 k-points): 31 s on 4 vCPUs (AMD EPYC).", "Together these used 5.9 vCPU-minutes."]}}